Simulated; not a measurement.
{"formula": "Na3LiAt4", "space_group": "Cmmm", "property": "band gap", "method": {"name": "HSE06, without phonons or spin–orbit coupling, but for the values that name the coupling", "program": "dft", "known_error": "We have no test against measurement on compounds of At, and in our tests on ten ionic halides to which it gave 4 to 6 eV, HSE06 was 1.1 to 2.6 eV narrower than the measured band gap."}, "notes": ["The change that spin–orbit coupling makes to the gap is from HSE06 made self-consistent with it.", "The remaining notes are on the crystal's structure and ground state.", "Nearly all the compounds of At from which the hull is built are copies of like elements' compounds, so a missing competing phase is likelier than usual.", "Spin–orbit coupling, left out unless a result names it, is strong in At. In our r²SCAN tests it raised four astatides' formation energies by 0.2 eV per At atom, lowered KAtF₄'s by as much, and narrowed the astatides' gaps by up to 0.9 eV."], "structure": {"cell": {"a": 9.193, "b": 12.975, "c": 4.58}, "sites": [["Na", "2a", 0, 0, 0], ["Na", "4f", 0.25, 0.25, 0.5], ["Li", "2b", 0.5, 0, 0], ["At", "4h", 0.2612, 0, 0.5], ["At", "4i", 0, 0.256, 0]], "relaxed_in": "r²SCAN+rVV10", "starting_structure": "a guess, made by putting other elements into another crystal's structure, with its cell estimated from like compounds, by learned potentials and a fit to DFT's volumes"}, "values": {"band_gap_eV": 3.44, "gap_type": "direct", "valence_top_at": "Γ", "conduction_bottom_at": "Γ", "least_direct_gap_eV": 3.44, "band_gap_with_spin_orbit_eV": 2.44, "least_direct_gap_with_spin_orbit_eV": 2.44}, "ground_state": {"method": "r²SCAN+rVV10", "program": "dft", "energy_above_hull_meV_per_atom": 7, "band_gap_eV": 3.23, "band_gap_with_spin_orbit_eV": 2.34, "magnetic_order": "none"}, "run_times": {"this_property": ["HSE06 single point (8 atoms, 16 k-points): 11 s on 16 vCPUs (Intel Xeon).", "HSE06+SOC single point (8 atoms, 16 k-points): 2.8 min on 16 vCPUs (Intel Xeon).", "Together these used 47 vCPU-minutes."]}}